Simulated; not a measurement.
{"formula": "Ag2O", "space_group": "Pn-3m", "property": "point defect", "of": {"defect": "Li on Ag's site"}, "method": {"name": "HSE06 supercell at one k-point, with the atoms held where r²SCAN left them after a search in PBEsol, and corrected for its size", "program": "VASP 6.6.1, with our DFT code for the band gap and the permittivities, and pydefect 0.10.1 for the correction", "known_error": "This sort of defect wasn't checked systematically, but donors' levels deeper than 0.1 eV were 0.3 eV from measured ones on average, and anion vacancies' 0.5 eV."}, "notes": ["Charges from +2 to −2 were calculated, in a supercell of 48 atoms whose images lie 9.5 Å apart. There, at one mean-value k-point, away from Γ, VASP relaxed 14 defect structures with PBEsol, and then, with r²SCAN, the best at each charge that the defect held. A relaxation stops, often at its first step in the second functional, once it is predicted to gain under 4 meV more in the first or 8 meV in the second, and that gain is counted. One that runs out of steps may have up to 50 meV left. The size correction (after Kumagai and Oba) uses a static permittivity of 6.9, from our DFT code's perturbation theory with r²SCAN. That functional gives this crystal a direct gap of only 0.24 eV, so the permittivity is a rough one, from a coarse k-mesh that avoids the points of high symmetry.", "VASP then ran HSE06 on one of the defect's structures and on the perfect cell, with the atoms held. Those are the states that were stable in r²SCAN or might become so, and the hybrid hasn't tested any other charge. The valence-band top is the perfect cell's highest level, moved by r²SCAN's step from its k-point to the true top, and the gap of 1.1 eV is HSE06's by our DFT code.", "An electron that might trap itself beside it wasn't sought. Only the nearest neighbours are listed, so longer bonds may be left out.", "The remaining notes are on the crystal's structure and ground state.", "r²SCAN puts Cu's and Ag's filled d levels too high, so such a compound's gap is typically 0.8 to 1.5 eV too narrow, and can close."], "structure": {"origin_choice": 2, "cell": {"a": 4.757}, "sites": [["Ag", "4b", 0, 0, 0], ["O", "2a", 0.25, 0.25, 0.25]], "relaxed_in": "r²SCAN", "starting_structure": "a measured one from the Crystallography Open Database"}, "values": {"host_band_gap_eV": 1.14, "stable_charges": [0], "transition_levels": []}, "ground_state": {"method": "r²SCAN", "program": "our DFT code", "energy_above_hull_meV_per_atom": 0, "magnetic_order": "none"}, "notes_on_the_results": {"notes": ["The defect is neutral at every Fermi level, with no level found in the gap. No positive state was found to be stable in the gap. No negative state was found to be stable in the gap.", "Counting from the valence-band top, the study from r²SCAN's energies, in the same gap, has no level in the gap.", "At a charge of 0, it has 2 O at 1.83 Å, where Ag had 2 O at 2.06 Å."]}, "run_times": {"this_property": ["Our DFT code, r²SCAN single point (6 atoms, 5×5×5 k-mesh): 7 s on 4 vCPUs (Intel Xeon).", "Our DFT code, HSE06 single point (6 atoms, 128 k-points): 10 s on 16 vCPUs (AMD EPYC).", "Our DFT code, r²SCAN single point with band energies (6 atoms, 256 k-points, bands at 4 k-points): 9 s on 4 vCPUs (Intel Xeon).", "Our DFT code, r²SCAN DFPT permittivity and Born charges with their ground state (6 atoms, 5×5×5 k-mesh): 2.3 min on 4 vCPUs (Intel Xeon).", "Our DFT code, r²SCAN DFPT Γ-point phonons with their ground state (6 atoms, 5×5×5 k-mesh): 10 min on 4 vCPUs (Intel Xeon).", "pydefect, finite-size charge corrections, 12 runs: 2 to 4 s each on 4 vCPUs (Intel Xeon), summing to 30 s.", "Its runs, timed or not, include those on the perfect crystal, and the semilocal search for the defect's structures."]}}